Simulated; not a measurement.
{"formula": "NiV(BO3)2", "space_group": "P-1", "property": "relaxed structure and formation energy", "method": {"name": "r²SCAN+U (U = 2.4 eV on Ni and 1 eV on V)", "program": "dft", "known_error": "On oxides and halides with a U in our tests, it missed measured formation enthalpies by 0.03 eV per atom and volumes by 1% on average. Its competing phases and elements may have used any of our builds. Put on one zero, their energies agreed within 0.13 meV per atom in nine of ten, but about one magnetic run in fifty ended in another state."}, "notes": ["A learned potential took the relaxation's first steps, and DFT finished it. No distortion of lower symmetry was looked for, except any that an order of spins or orbitals brings, so the crystal may be unstable against one.", "The hull is built from a list of measured and predicted phases of these elements, in the same method. Most of those were relaxed by a learned potential and then loosely by DFT, which in a few left the potential's cell as it was.", "The energies of the metals with a U, and of O₂, F₂ and Cl₂, each have a shift that is fitted to measured formation enthalpies.", "A label such as O1 counts that element's sites, in the structure's order.", "The crystal's structure is within 0.1 Å of space group R-3.", "The formation energy is relative to Ni's fitted energy, V's fitted energy, α-rhombohedral B and O₂'s fitted energy.", "Our list of phases has no other structure of this formula, so none was compared.", "Its gap is called direct or indirect in the zone of the magnetic cell, which is twice as large as the crystal's primitive cell and folds its bands.", "In our tests on oxides, the gap in r²SCAN with a U missed measured ones by 0.5 eV on average, and was about as often too wide as too narrow.", "r²SCAN+U can choose the wrong magnetic order, or give one to a crystal that really has none.", "With a U, an order of the d orbitals can distort a crystal far more than it really does."], "caution": "Some of these results are doubtful; see the notes after them.", "structure": {"cell": {"a": 4.584, "b": 4.596, "c": 5.466, "alpha": 90.48, "beta": 114.58, "gamma": 119.59}, "sites": [["Ni", "1a", 0, 0, 0], ["V", "1g", 0, 0.5, 0.5], ["B", "2i", 0.4928, 0.2448, 0.7405], ["O", "2i", 0.1996, 0.466, 0.2607], ["O", "2i", 0.203, 0.2643, 0.7402], ["O", "2i", 0.4806, 0.9405, 0.742]], "relaxed_in": "r²SCAN+U (U = 2.4 eV on Ni and 1 eV on V)", "before_relaxation": {"source": "a calculated one from the Open Quantum Materials Database", "space_group": "R-3", "cell": {"a": 4.632, "c": 14.159}, "sites": [["Ni", "3a", 0, 0, 0], ["V", "3b", 0, 0, 0.5], ["B", "6c", 0, 0, 0.2465], ["O", "18f", 0.0136, 0.3045, 0.2471]]}}, "values": {"formation_energy_eV_per_atom": -2.316, "energy_above_hull_meV_per_atom": 14, "band_gap_eV": 1.33, "gap_is_direct": false, "least_direct_gap_eV": 1.36, "density_g_per_cm3": 4.3, "volume_Å3_per_atom": 8.77, "magnetic_order": "antiferromagnetic", "kind_of_order_is_decided_in_this_method": true, "net_moment_μB_per_formula_unit": 0.0, "dimensions_of_bonding": 3, "is_polar": false, "nearest_neighbours_Å": {"B–O": 1.37, "V–O": 1.93, "Ni–O": 2.07}, "neighbours": {"Ni": "6 O (2 at 2.07 and 4 at 2.09 Å) [NiO₆ octahedron]", "V": "6 O (2 at 1.93, 2 at 1.94 and 2 at 1.96 Å) [VO₆ octahedron]", "B": "3 O (2 at 1.37 and 1 at 1.38 Å)", "O1": "1 B at 1.38 Å, 1 V at 1.93 Å and 1 Ni at 2.09 Å", "O2": "1 B at 1.37 Å, 1 V at 1.94 Å and 1 Ni at 2.09 Å", "O3": "1 B at 1.37 Å, 1 V at 1.96 Å and 1 Ni at 2.07 Å"}, "shortest_distances_of_other_pairs_Å": {"Ni–V": 3.56}, "lowest_mixture_of_other_formulas": [{"formula": "Ni3V2O8", "space_group": "Cmce", "share_of_atoms": 0.325, "formation_energy_eV_per_atom": -1.895, "structure_is_from": "the Materials Project"}, {"formula": "NiB4O7", "space_group": "P6_522", "share_of_atoms": 0.3, "formation_energy_eV_per_atom": -2.418, "structure_is_from": "OQMD"}, {"formula": "VBO3", "space_group": "R-3c", "share_of_atoms": 0.25, "formation_energy_eV_per_atom": -2.639, "structure_is_from": "the Materials Project"}, {"formula": "B2O3", "space_group": "P3_121", "share_of_atoms": 0.125, "formation_energy_eV_per_atom": -2.632, "structure_is_from": "the Materials Project"}], "energy_above_that_mixture_meV_per_atom": 14}, "notes_on_the_results": {"notes": ["The crystal's relaxation began in space group R-3 with 10 atoms in the primitive cell, and didn't keep that symmetry.", "Through its 6 O, Ni shares corners with 6 V and 6 B. Through its 6 O, V shares corners with 6 Ni and 6 B. Through its 3 O, B shares corners with 3 Ni and 3 V.", "Occupations of the d shells' natural orbitals, out of 1 for each spin, with U = 2.4 eV on Ni and 1 eV on V: Ni, majority 1.00 × 3, 0.99 × 2 and minority 1.00, 0.99 × 2, 0.13, 0.12; V, majority 0.99, 0.34, 0.31, 0.22, 0.19 and minority 0.30, 0.29, 0.17, 0.14, 0.10.", "The electrons with a U may settle in several states, and this is the lowest that a search found in this cell. The orbitals with a U have less symmetry than the starting structure, and the atoms were free to follow."]}, "run_times": {"relaxation_and_ground_state": ["The learned potential PET-OMat, first guess at the structure, which DFT may not use (10 atoms): 7 s on 4 vCPUs (Intel Xeon).", "r²SCAN+U single point (10 atoms, 100 k-points, spin-polarised): 19 s on 4 vCPUs (AMD EPYC).", "r²SCAN+U search for the lowest filling of the orbitals, 3 runs (spin-polarised, light settings): from 68 s (10 atoms, 25 k-points) to 1.8 min (10 atoms, 32 k-points) on 4 vCPUs (AMD EPYC), summing to 4.3 min.", "r²SCAN+U single point, 17 runs: from 10 s (10 atoms, 5×5×5 k-mesh, light settings) to 39 s (10 atoms, 5×5×5 k-mesh, spin-polarised) on 4 vCPUs (AMD EPYC), summing to 5.4 min.", "r²SCAN+U single point, 12 runs (20 atoms, spin-polarised): from 9 s (72 k-points, light settings) to 30 s (240 k-points) on 16 vCPUs, summing to 3.0 min.", "r²SCAN+U relaxation, 8 runs (spin-polarised): from 24 s (10 atoms, 240 k-points, 5 steps) to 62 s (20 atoms, 240 k-points, 8 steps) on 16 vCPUs (AMD EPYC), summing to 4.2 min.", "r²SCAN+U single point with band energies, 3 runs (20 atoms, 240 k-points, spin-polarised): from 19 s (bands at 15 k-points) to 37 s (bands at 195 k-points) on 16 vCPUs (AMD EPYC), summing to 80 s.", "Together these used 3.0 vCPU-hours."]}}